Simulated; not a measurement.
{"formula": "CsUP3O11", "space_group": "P2_1/c", "property": "electric field gradients and quadrupole couplings", "method": {"name": "r²SCAN", "program": "dft", "known_error": "In our tests on 74 crystals, 83 quadrupole couplings of various elements lay typically 10% from the measured ones, and within 25% four times in five, though small ones can be far off."}, "notes": ["The gradients are for atoms at rest. Vzz is the tensor's principal value of largest size. A coupling is the size of eQVzz/h, for the isotope's tabulated quadrupole moment Q (Stone, IAEA, INDC(NDS)-0833, 2021). A site's number counts its element's sites in the structure's order. The gradients are calculated with harder PAW data than usual, which can change the gradients at elements other than U by about a tenth.", "Spin–orbit coupling is left out, which can move the gradients at and beside U. In our tests it moved some heavy elements' by next to nothing, and Bi's in Bi₂Se₃ by over half.", "The remaining notes are on the crystal's structure and ground state.", "Where empty 5f levels set the gap, that in r²SCAN can be far narrower than a hybrid functional's, and we haven't tested it against measurement.", "With spin–orbit coupling a gap in r²SCAN is usually too narrow, so it needn't be nearer the real one than the gap without."], "caution": "The crystal's structure or ground state is in some doubt; see the notes after the results.", "structure": {"cell": {"a": 7.078, "b": 10.96, "c": 13.5, "beta": 106.06}, "sites": [["Cs", "4e", 0.1617, 0.0073, 0.3892], ["U", "4e", 0.3392, 0.7293, 0.6748], ["P", "4e", 0.1778, 0.6282, 0.3925], ["P", "4e", 0.2136, 0.1386, 0.9037], ["P", "4e", 0.2163, 0.1989, 0.1138], ["O", "4e", 0.0071, 0.1796, 0.8568], ["O", "4e", 0.0557, 0.1146, 0.1469], ["O", "4e", 0.134, 0.1815, 0.5737], ["O", "4e", 0.2404, 0.719, 0.3259], ["O", "4e", 0.2434, 0.0039, 0.8641], ["O", "4e", 0.2411, 0.6474, 0.5059], ["O", "4e", 0.2566, 0.115, 0.0238], ["O", "4e", 0.2783, 0.6232, 0.1191], ["O", "4e", 0.3715, 0.2179, 0.8851], ["O", "4e", 0.3955, 0.1879, 0.2024], ["O", "4e", 0.3944, 0.5832, 0.7308]], "relaxed_in": "r²SCAN", "starting_structure": "a measured one from the Crystallography Open Database"}, "values": {"sites": {"Cs": {"Vzz_1e21_V_per_m2": 7.98, "asymmetry": 0.1, "isotope": "133Cs", "quadrupole_coupling_size_MHz": 0.662, "highest_NQR_line_MHz": 0.142}, "U": {"Vzz_1e21_V_per_m2": 101, "asymmetry": 0.18, "Vzz_axis": "towards a neighbouring O"}, "P1": {"Vzz_1e21_V_per_m2": -6.88, "asymmetry": 0.57}, "P2": {"Vzz_1e21_V_per_m2": -6.76, "asymmetry": 0.63}, "P3": {"Vzz_1e21_V_per_m2": -8.65, "asymmetry": 0.52}, "O1": {"Vzz_1e21_V_per_m2": 9.15, "asymmetry": 0.08, "isotope": "17O", "quadrupole_coupling_size_MHz": 5.66, "highest_NQR_line_MHz": 1.7}, "O2": {"Vzz_1e21_V_per_m2": 12.6, "asymmetry": 0.51, "isotope": "17O", "quadrupole_coupling_size_MHz": 7.81, "highest_NQR_line_MHz": 2.24}, "O3": {"Vzz_1e21_V_per_m2": 7.32, "asymmetry": 0.21, "isotope": "17O", "quadrupole_coupling_size_MHz": 4.53, "highest_NQR_line_MHz": 1.35}, "O4": {"Vzz_1e21_V_per_m2": 8.97, "asymmetry": 0.2, "isotope": "17O", "quadrupole_coupling_size_MHz": 5.55, "highest_NQR_line_MHz": 1.65}, "O5": {"Vzz_1e21_V_per_m2": 13.6, "asymmetry": 0.38, "isotope": "17O", "quadrupole_coupling_size_MHz": 8.43, "highest_NQR_line_MHz": 2.46}, "O6": {"Vzz_1e21_V_per_m2": 9.19, "asymmetry": 0.09, "isotope": "17O", "quadrupole_coupling_size_MHz": 5.69, "highest_NQR_line_MHz": 1.7}, "O7": {"Vzz_1e21_V_per_m2": 13.3, "asymmetry": 0.38, "isotope": "17O", "quadrupole_coupling_size_MHz": 8.21, "highest_NQR_line_MHz": 2.4}, "O8": {"Vzz_1e21_V_per_m2": -0.74, "asymmetry": 0.6, "isotope": "17O", "quadrupole_coupling_size_MHz": 0.458, "highest_NQR_line_MHz": 0.129}, "O9": {"Vzz_1e21_V_per_m2": 8.99, "asymmetry": 0.3, "isotope": "17O", "quadrupole_coupling_size_MHz": 5.56, "highest_NQR_line_MHz": 1.64}, "O10": {"Vzz_1e21_V_per_m2": 9.18, "asymmetry": 0.04, "isotope": "17O", "quadrupole_coupling_size_MHz": 5.68, "highest_NQR_line_MHz": 1.7}, "O11": {"Vzz_1e21_V_per_m2": 0.48, "asymmetry": 0.65, "isotope": "17O", "quadrupole_coupling_size_MHz": 0.295, "highest_NQR_line_MHz": 0.083}}}, "ground_state": {"method": "r²SCAN", "program": "dft", "energy_above_hull_meV_per_atom": 0, "magnetic_order": "none"}, "notes_on_the_results": {"notes": ["The remaining notes are on the crystal's structure and ground state.", "The ground state's band edges weren't searched for again with spin–orbit coupling, so its gap with that may be too wide."]}, "run_times": {"this_property": ["r²SCAN single point with electric field gradients (64 atoms, 54 k-points, 800 eV cutoff): 7.8 min on 16 vCPUs (Intel Xeon)."]}}